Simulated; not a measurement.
{"formula": "C22H14", "space_group": "P2_1", "property": "refractive index and optical absorption", "method": {"name": "r²SCAN+rVV10 by independent particles, moved to HSE06's gap, without excitons, local fields, phonons or spin–orbit coupling", "program": "dft", "known_error": "In our tests on three crystals of molecules or rare-gas atoms the refractive index was 6 to 9% too high, partly because their relaxed cells are denser than the measured ones."}, "notes": ["Local fields, which are strong in a molecule or a molecular ion, would lower the index most along its bonds, and can halve the birefringence.", "The onsets rest on HSE06's gap, which is too narrow in such crystals, and leave out excitons, which lower a real edge and so take back much of that error, or reverse it. In our two tests, that gap lay 0.3 and 0.4 eV above the measured edge of absorption.", "Coordinates of k are in the reciprocal axes of the conventional cell.", "The remaining notes are on the crystal's structure and ground state.", "In a crystal of molecules, the gap in r²SCAN+rVV10 was typically 35 to 45% narrower than by G₀W₀ in our tests."], "values": {"refractive_index_at_long_wavelengths": 2.05, "electronic_permittivity": 4.2, "refractive_index_at_589_nm": 2.21, "refractive_index_at_589_nm_by_polarisation": {"at 15° from a": 1.74, "along b": 2.08, "at 15° from c": 2.7}, "birefringence_at_long_wavelengths": 0.74, "birefringence_at_589_nm": 0.969, "abbe_number": 7.2, "onset_of_direct_absorption_at_1_per_μm_eV": 3.02, "onset_above_band_gap_eV": 0.05, "onset_of_direct_absorption_at_10_per_μm_eV": 3.19, "direct_absorption_at_589_nm_per_μm": 0, "efficiency_of_an_ideal_solar_cell_0.5_μm_thick_by_direct_absorption_percent": 4.4}, "structure": {"cell": {"a": 8.33, "b": 5.948, "c": 13.329, "beta": 89.36}, "sites": [["C", "2a", -0.0002, 0.0104, 0.1569], ["C", "2a", 0.0381, 1.0091, 0.2573], ["C", "2a", 0.0534, 0.8377, 0.0931], ["C", "2a", 0.1269, 1, 0.4712], ["C", "2a", 0.1291, 0.8336, 0.2991], ["C", "2a", 0.1419, 0.6631, 0.1317], ["C", "2a", 0.1702, 0.9957, 0.5698], ["C", "2a", 0.1718, 0.8265, 0.4039], ["C", "2a", 0.1796, 0.656, 0.2345], ["C", "2a", 0.2604, 0.6423, 0.4414], ["C", "2a", 0.2614, 0.817, 0.6099], ["C", "2a", 0.2682, 0.4741, 0.275], ["C", "2a", 0.2682, 0.9846, 0.783], ["C", "2a", 0.3064, 0.467, 0.374], ["C", "2a", 0.3051, 0.6372, 0.5454], ["C", "2a", 0.3082, 0.8129, 0.7141], ["C", "2a", 0.3156, 0.9729, 0.8818], ["C", "2a", 0.3959, 0.4555, 0.585], ["C", "2a", 0.3982, 0.6267, 0.7498], ["C", "2a", 0.4047, 0.7885, 0.9163], ["C", "2a", 0.4408, 0.4507, 0.6827], ["C", "2a", 0.4451, 0.6184, 0.8509], ["H", "2a", -0.0033, 0.1464, 0.3039], ["H", "2a", 0.025, 0.8423, 0.014], ["H", "2a", 0.0728, 0.6465, 0.8721], ["H", "2a", 0.0577, 0.1419, 0.4449], ["H", "2a", 0.1334, 0.1338, 0.6176], ["H", "2a", 0.1845, 0.5275, 0.0838], ["H", "2a", 0.199, 0.129, 0.7595], ["H", "2a", 0.2818, 0.1067, 0.9332], ["H", "2a", 0.3059, 0.3397, 0.2252], ["H", "2a", 0.3739, 0.3242, 0.4008], ["H", "2a", 0.4307, 0.3171, 0.5371], ["H", "2a", 0.4403, 0.7789, 0.9942], ["H", "2a", 0.4847, 0.975, 0.1249], ["H", "2a", 0.4904, 0.8101, 0.2889]], "relaxed_in": "r²SCAN+rVV10", "starting_structure": "a measured one from the Crystallography Open Database"}, "ground_state": {"method": "r²SCAN+rVV10", "program": "dft", "energy_above_hull_meV_per_atom": 135, "magnetic_order": "none"}, "notes_on_the_results": {"notes": ["Every transition is moved up by 0.55 eV, which makes the least direct gap 2.97 eV, as in HSE06. That is also its band gap.", "The transition across r²SCAN+rVV10's least direct gap, at the zone-boundary point k = (0, 0, 0.5), is weak: its Kane energy 2|p|²/m is 0.01 eV, as a mean over polarisations. The first transition at that point whose mean Kane energy is 1 eV or more lies 0.14 eV higher.", "Some polarisation reaches 1 per μm at 3.00 eV, and at 3.24 eV all of them do, a spread of 0.23 eV. The first polarisation lies at 6° from c and the last along b, 90° apart.", "Up to 10 eV, the mean ε₂, smoothed by 0.1 eV, has peaks of 8.0 at 4.0 eV, 7.8 at 4.5 eV, 3.1 at 5.9 eV and 2.5 at 6.7 eV.", "Sunlight (AM1.5G) offers 2.1 mA/cm² above the band gap of 2.97 eV, of which a film 500 nm thick on a mirror, with no reflection at its front, absorbs 1.8. With only the radiative loss of a perfect absorber with that gap, a film's efficiency would be 4.4%."]}, "run_times": {"this_property": ["HSE06 single point with band energies (72 atoms, 18 k-points, bands at 6 k-points): 48 s on 32 vCPUs (Intel Xeon).", "r²SCAN+rVV10 single point with independent-particle optics (72 atoms, 32 k-points, 16-point k-mesh for the optics, 268 bands, k·p interpolation between the k-points): 1.7 min on 16 vCPUs (Intel Xeon).", "r²SCAN+rVV10 single point with independent-particle optics (72 atoms, 32 k-points, 1 k-point for the optics, 92 empty bands): 56 s on 16 vCPUs (Intel Xeon).", "Together these used 68 vCPU-minutes."]}}